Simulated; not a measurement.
{"formula": "Zr3TiO", "space_group": "Pm-3m", "property": "surface energy and work function", "of": {"face": "(1 1 0)", "terminations": ["2 Zr, with ZrTiO at 1.58 Å beneath it as cut", "ZrTiO, with 2 Zr at 1.58 Å beneath it as cut"]}, "method": {"name": "r²SCAN on a slab", "program": "dft", "known_error": "In our r²SCAN tests, work functions were 0.2 eV too low on average and up to 0.7 (37 faces of 16 crystals), and five elements' mean surface energies within 21% of measurement; compounds' are untested."}, "notes": ["The surface stress is rough: in our test on one face of a metal, it went from 0.8 to 1.9 N/m with the mesh and the thickness.", "The cut breaks 21.2 Zr–Ti (3.17 Å), 21.2 Zr–Zr (3.17 Å) and 7.1 Zr–O (2.24 Å) bonds per nm², for the two new faces together.", "The slab's two sides differ, so its energy and stress are their means, and any pair of numbers is in the order of the terminations.", "The slab is bare and stoichiometric. A learned potential (PET-OMat) chose its cut and starting positions, from which r²SCAN relaxed it, with its middle held. A reconstruction may have been missed, and no other thickness was tried."], "structure": {"cell": {"a": 4.476}, "sites": [["Zr", "3c", 0, 0.5, 0.5], ["Ti", "1a", 0, 0, 0], ["O", "1b", 0.5, 0.5, 0.5]], "relaxed_in": "r²SCAN", "starting_structure": "a calculated one from the Alexandria database", "slab": {"atoms": 25, "thickness_A": 15.8, "surface_cell": {"a": 4.48, "b": 6.33, "gamma": 90.0}}}, "values": {"mean_surface_energy_J_per_m2": 2.05, "work_function_eV": [3.18, 2.96], "mean_tensile_surface_stress_averaged_over_directions_N_per_m": 1.8, "outer_atoms_move_out_from_slab_middle_A": [{"Zr": -0.11}, {"Zr": -0.06, "O": -0.07, "Ti": -0.29}]}, "ground_state": {"method": "r²SCAN", "program": "dft", "energy_above_hull_meV_per_atom": 77, "magnetic_order": "none"}, "notes_on_the_results": {"notes": ["Another cut of this face gives 2.04 J/m²."]}, "run_times": {"this_property": ["The learned potential PET-OMat, first guess at the structure, which DFT may not use (5 atoms): 10 s on 4 vCPUs (AMD EPYC).", "The learned potential PET-OMat, screening and relaxations of candidate slabs, 3 runs (at most 112 atoms): from 41 s (1 face) to 2.1 min (7 faces) on 16 vCPUs (AMD EPYC), summing to 3.8 min.", "r²SCAN relaxation in a fixed cell, 2 runs (cell with vacuum): 44 s (15 atoms, 81 k-points, 5 steps) and 48 s (30 atoms, 36 k-points, 6 steps) on 4 vCPUs.", "r²SCAN single point, 4 runs: from 14 s (5 atoms, 2,535 k-points) to 2.0 min (30 atoms, 81 k-points, cell with vacuum) on 4 vCPUs, summing to 3.3 min.", "r²SCAN relaxation in a fixed cell, 3 runs (cell with vacuum): from 65 s (25 atoms, 54 k-points, 5 steps) to 99 s (60 atoms, 24 k-points, 8 steps) on 16 vCPUs, summing to 4.2 min.", "r²SCAN single point, 2 runs (25 atoms, 117 k-points, cell with vacuum): 51 to 81 s each on 16 vCPUs (Intel Xeon).", "r²SCAN single point, 2 runs: 72 s (5 atoms, 2,457 k-points) and 81 s (10 atoms, 1,170 k-points) on 4 vCPUs.", "r²SCAN single point (60 atoms, 45 k-points, cell with vacuum): 5 s on one H100 GPU.", "Together these used 3.2 vCPU-hours and 5 s of an H100.", "These runs were for 5 cuts of its faces together."]}}